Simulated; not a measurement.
{"formula": "NiCr2O4", "space_group": "Ima2", "property": "shifts of the vibrations at Γ with pressure", "method": {"name": "harmonic modes at Γ, from force constants by displacements in r²SCAN+U, in cells with 2% less and more volume, with the shape and atoms relaxed, in the same magnetic order", "program": "The DFT code, with our own scripts for the modes and their slopes", "known_error": "We haven't tested a magnet's slopes against measurement, but in 14 insulators without moments, half of 62 measured slopes, all under 10 cm⁻¹ per GPa, were met within 0.4."}, "notes": ["A Grüneisen parameter is −d ln ν/d ln V, and a slope is that times the frequency over the bulk modulus, both at zero pressure and 0 K.", "Polar modes are taken at their transverse frequencies.", "The magnetic order lowers the symmetry, and so splits some lines. Their means are given.", "In our tests, two codes' Grüneisen parameters differed by up to 0.15 for lines above 170 cm⁻¹, and mostly by up to 0.4 for those from 90 to 150, and none under 90 was compared.", "The remaining notes are on the crystal's structure and ground state.", "In our tests on oxides, the gap in r²SCAN with a U missed measured ones by 0.5 eV on average, and was about as often too wide as too narrow.", "r²SCAN+U can choose the wrong magnetic order, or give one to a crystal that really has none.", "With a U, an order of the d orbitals can distort a crystal far more than it really does."], "caution": "The crystal's structure or ground state is in some doubt; see the notes after the results.", "structure": {"cell": {"a": 6.063, "b": 8.172, "c": 5.83}, "sites": [["Ni", "4b", 0.25, 0.1336, 0], ["Cr", "4a", 0, 0, 0.4994], ["Cr", "4b", 0.25, 0.7484, 0.2444], ["O", "4b", 0.25, 0.5045, 0.224], ["O", "4b", 0.25, 0.5085, 0.7734], ["O", "8c", 0.0291, 0.7428, 0.9958]], "relaxed_in": "r²SCAN+U (U = 2.4 eV on Ni and 1 eV on Cr)", "starting_structure": "a measured one from the Crystallography Open Database"}, "values": {"highest_mode_slope_cm-1_per_GPa": 4.7, "highest_mode_gruneisen_parameter": 1.29, "least_gruneisen_parameter_of_modes_from_50_cm-1": 0.0, "modes": [{"frequency_cm-1": 185, "symmetry": "A1", "allowed_in": "Raman and infrared", "gruneisen_parameter": 0.55, "slope_cm-1_per_GPa": 0.5, "kinetic_energy_and_motion": "Ni 94%"}, {"frequency_cm-1": 192, "symmetry": "B2", "allowed_in": "Raman and infrared", "gruneisen_parameter": 0.13, "slope_cm-1_per_GPa": 0.1, "kinetic_energy_and_motion": "Ni 58%, Cr 29%"}, {"frequency_cm-1": 195, "symmetry": "A1", "allowed_in": "Raman and infrared", "gruneisen_parameter": 0.09, "slope_cm-1_per_GPa": 0.1, "kinetic_energy_and_motion": "Ni 49%, Cr 36%, O 16%"}, {"frequency_cm-1": 200, "symmetry": "B2", "allowed_in": "Raman and infrared", "gruneisen_parameter": 1.02, "slope_cm-1_per_GPa": 1.1, "kinetic_energy_and_motion": "Ni 92%"}, {"frequency_cm-1": 200, "symmetry": "A2", "allowed_in": "Raman", "gruneisen_parameter": 0.37, "slope_cm-1_per_GPa": 0.4, "kinetic_energy_and_motion": "Cr 50%, Ni 35%, O 15%"}, {"frequency_cm-1": 202, "symmetry": "B1", "allowed_in": "Raman and infrared", "gruneisen_parameter": 1.2, "slope_cm-1_per_GPa": 1.3, "kinetic_energy_and_motion": "Cr 45%, Ni 34%, O 21%"}, {"frequency_cm-1": 205, "symmetry": "A2", "allowed_in": "Raman", "gruneisen_parameter": 0.85, "slope_cm-1_per_GPa": 0.9, "kinetic_energy_and_motion": "Ni 58%, Cr 30%"}, {"frequency_cm-1": 207, "symmetry": "A1", "allowed_in": "Raman and infrared", "gruneisen_parameter": 0.0, "slope_cm-1_per_GPa": 0.0, "kinetic_energy_and_motion": "Cr 73%, O 20%"}, {"frequency_cm-1": 214, "symmetry": "B1", "allowed_in": "Raman and infrared", "gruneisen_parameter": 0.37, "slope_cm-1_per_GPa": 0.4, "kinetic_energy_and_motion": "Cr 66%, O 20%"}, {"frequency_cm-1": 309, "symmetry": "B2", "allowed_in": "Raman and infrared", "gruneisen_parameter": 0.74, "slope_cm-1_per_GPa": 1.2, "kinetic_energy_and_motion": "Cr 97%"}, {"frequency_cm-1": 311, "symmetry": "A2", "allowed_in": "Raman", "gruneisen_parameter": 0.78, "slope_cm-1_per_GPa": 1.3, "kinetic_energy_and_motion": "Cr 97%"}, {"frequency_cm-1": 368, "symmetry": "B1", "allowed_in": "Raman and infrared", "gruneisen_parameter": 2.23, "slope_cm-1_per_GPa": 4.3, "kinetic_energy_and_motion": "Cr 47%, O 30%, Ni 24%"}, {"frequency_cm-1": 369, "symmetry": "A1", "allowed_in": "Raman and infrared", "gruneisen_parameter": 0.9, "slope_cm-1_per_GPa": 1.8, "kinetic_energy_and_motion": "Cr 72%, Ni 16%"}, {"frequency_cm-1": 369, "symmetry": "B2", "allowed_in": "Raman and infrared", "gruneisen_parameter": 1.0, "slope_cm-1_per_GPa": 2.0, "kinetic_energy_and_motion": "Cr 73%, Ni 15%"}, {"frequency_cm-1": 425, "symmetry": "A2", "allowed_in": "Raman", "gruneisen_parameter": 1.1, "slope_cm-1_per_GPa": 2.5, "kinetic_energy_and_motion": "O 99%; stretches Cr–O"}, {"frequency_cm-1": 427, "symmetry": "B2", "allowed_in": "Raman and infrared", "gruneisen_parameter": 1.08, "slope_cm-1_per_GPa": 2.4, "kinetic_energy_and_motion": "O 100%; stretches Cr–O"}, {"frequency_cm-1": 429, "symmetry": "B1", "allowed_in": "Raman and infrared", "gruneisen_parameter": 1.96, "slope_cm-1_per_GPa": 4.5, "kinetic_energy_and_motion": "O 80%, Cr 20%; stretches Cr–O"}, {"frequency_cm-1": 435, "symmetry": "B1", "allowed_in": "Raman and infrared", "gruneisen_parameter": 1.81, "slope_cm-1_per_GPa": 4.2, "kinetic_energy_and_motion": "O 81%, Cr 18%; stretches Cr–O"}, {"frequency_cm-1": 449, "symmetry": "A2", "allowed_in": "Raman", "gruneisen_parameter": 1.24, "slope_cm-1_per_GPa": 3.0, "kinetic_energy_and_motion": "O 86%; stretches Cr–O"}, {"frequency_cm-1": 449, "symmetry": "B1", "allowed_in": "Raman and infrared", "gruneisen_parameter": 1.2, "slope_cm-1_per_GPa": 2.8, "kinetic_energy_and_motion": "O 97%; stretches Cr–O"}, {"frequency_cm-1": 451, "symmetry": "A1", "allowed_in": "Raman and infrared", "gruneisen_parameter": 1.14, "slope_cm-1_per_GPa": 2.7, "kinetic_energy_and_motion": "O 93%; stretches Cr–O"}, {"frequency_cm-1": 455, "symmetry": "A1", "allowed_in": "Raman and infrared", "gruneisen_parameter": 1.33, "slope_cm-1_per_GPa": 3.2, "kinetic_energy_and_motion": "O 86%; stretches Cr–O"}, {"frequency_cm-1": 461, "symmetry": "B2", "allowed_in": "Raman and infrared", "gruneisen_parameter": 0.53, "slope_cm-1_per_GPa": 1.3, "kinetic_energy_and_motion": "Cr 88%"}, {"frequency_cm-1": 469, "symmetry": "B1", "allowed_in": "Raman and infrared", "gruneisen_parameter": 1.77, "slope_cm-1_per_GPa": 4.4, "kinetic_energy_and_motion": "O 73%, Cr 26%; stretches Cr–O"}, {"frequency_cm-1": 482, "symmetry": "A2", "allowed_in": "Raman", "gruneisen_parameter": 1.43, "slope_cm-1_per_GPa": 3.6, "kinetic_energy_and_motion": "O 92%; stretches Cr–O"}, {"frequency_cm-1": 489, "symmetry": "B2", "allowed_in": "Raman and infrared", "gruneisen_parameter": 1.31, "slope_cm-1_per_GPa": 3.4, "kinetic_energy_and_motion": "O 68%, Cr 32%; stretches Cr–O"}, {"frequency_cm-1": 489, "symmetry": "A1", "allowed_in": "Raman and infrared", "gruneisen_parameter": 1.52, "slope_cm-1_per_GPa": 3.9, "kinetic_energy_and_motion": "O 73%, Cr 26%; stretches Cr–O"}, {"frequency_cm-1": 490, "symmetry": "B2", "allowed_in": "Raman and infrared", "gruneisen_parameter": 1.25, "slope_cm-1_per_GPa": 3.2, "kinetic_energy_and_motion": "O 90%; stretches Cr–O"}, {"frequency_cm-1": 509, "symmetry": "A1", "allowed_in": "Raman and infrared", "gruneisen_parameter": 1.47, "slope_cm-1_per_GPa": 4.0, "kinetic_energy_and_motion": "O 90%; stretches Cr–O"}, {"frequency_cm-1": 520, "symmetry": "B2", "allowed_in": "Raman and infrared", "gruneisen_parameter": 1.53, "slope_cm-1_per_GPa": 4.2, "kinetic_energy_and_motion": "O 94%"}, {"frequency_cm-1": 524, "symmetry": "A2", "allowed_in": "Raman", "gruneisen_parameter": 1.99, "slope_cm-1_per_GPa": 5.5, "kinetic_energy_and_motion": "O 94%"}, {"frequency_cm-1": 548, "symmetry": "A2", "allowed_in": "Raman", "gruneisen_parameter": 2.0, "slope_cm-1_per_GPa": 5.8, "kinetic_energy_and_motion": "O 98%; stretches Cr–O"}, {"frequency_cm-1": 590, "symmetry": "B1", "allowed_in": "Raman and infrared", "gruneisen_parameter": 2.04, "slope_cm-1_per_GPa": 6.3, "kinetic_energy_and_motion": "O 70%, Cr 29%; stretches Cr–O"}, {"frequency_cm-1": 603, "symmetry": "A1", "allowed_in": "Raman and infrared", "gruneisen_parameter": 1.44, "slope_cm-1_per_GPa": 4.6, "kinetic_energy_and_motion": "O 86%; stretches Cr–O and Ni–O"}, {"frequency_cm-1": 603, "symmetry": "B2", "allowed_in": "Raman and infrared", "gruneisen_parameter": 1.2, "slope_cm-1_per_GPa": 3.8, "kinetic_energy_and_motion": "O 98%"}, {"frequency_cm-1": 610, "symmetry": "B2", "allowed_in": "Raman and infrared", "gruneisen_parameter": 1.63, "slope_cm-1_per_GPa": 5.3, "kinetic_energy_and_motion": "O 80%, Cr 19%; stretches Cr–O and Ni–O"}, {"frequency_cm-1": 611, "symmetry": "A1", "allowed_in": "Raman and infrared", "gruneisen_parameter": 1.44, "slope_cm-1_per_GPa": 4.7, "kinetic_energy_and_motion": "O 92%; stretches Cr–O and Ni–O"}, {"frequency_cm-1": 651, "symmetry": "B2", "allowed_in": "Raman and infrared", "gruneisen_parameter": 1.49, "slope_cm-1_per_GPa": 5.1, "kinetic_energy_and_motion": "O 94%; stretches Cr–O and Ni–O"}, {"frequency_cm-1": 685, "symmetry": "A1", "allowed_in": "Raman and infrared", "gruneisen_parameter": 1.29, "slope_cm-1_per_GPa": 4.7, "kinetic_energy_and_motion": "O 100%; stretches Ni–O and Cr–O"}], "bulk_modulus_GPa": 189, "percent_change_of_axes_for_1_percent_of_volume": {"a": 0.17, "b": 0.51, "c": 0.32}}, "measured": ["Measured on NiCr2O4 (I41/amd): bulk modulus 183 GPa (powder, 300 K, synchrotron XRD in helium-loaded diamond-anvil cell)."], "ground_state": {"method": "r²SCAN+U", "program": "dft", "energy_above_hull_meV_per_atom": 22, "magnetic_order": "antiferromagnetic", "kind_of_order_is_decided_in_this_method": false}, "notes_on_the_results": {"notes": ["A separate calculation of its harmonic spectrum, by frozen waves, found no imaginary mode at its own wavevectors.", "The remaining notes are on the crystal's structure and ground state.", "The crystal's structure is within 0.1 Å of space group Imma.", "The crystal's relaxation began in space group I4_1/amd with 14 atoms in the primitive cell, and didn't keep that symmetry.", "The magnetic order is undecided, since the lowest states are too close to rank with confidence.", "In rougher runs, whose k-points may differ, another magnetic order lies only 0.6 meV per Ni or Cr atom above the one that is given, and has a gap in r²SCAN+U that is about 0.5 eV narrower."]}, "run_times": {"this_property": ["r²SCAN+U relaxation in a fixed cell, 9 runs (28 atoms, 144 k-points, spin-polarised): from 19 s (1 step) to 3.4 min (5 steps) on 16 vCPUs, summing to 17 min.", "r²SCAN+U finite-difference Γ-point phonons with their ground state, 3 runs (28 atoms, 60 k-points, spin-polarised): 29 min to 1.8 h each on 16 vCPUs, summing to 3.2 h.", "Together these used 55 vCPU-hours."]}}